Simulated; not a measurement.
{"series": "F going under γ-TiAl(110)", "what_changes": "the coverage", "about": "These values are gathered from the members' own records, and the series may have further members that aren't given here. A pair of members is compared in the methods that have both. The methods disagree on it if two put it in opposite orders, each by more than any stated margin, and it's otherwise too close to tell if one is within that margin. Signs are counted likewise. A percentage is null where the mean size is within the margin. Agreement between methods doesn't show that they're right.", "quantities": [{"quantity": "the shallow state's energy over that on the face, in eV", "methods_and_checks": ["Plane-wave PAW DFT in VASP 6.6.1, with its usual datasets at 450 eV. rev-vdW-DF2 made the structures, from the proposals of the learned potential PET-MAD. RPBE, BEEF-vdW and r²SCAN+rVV10 are single points on those, with all lengths scaled to each one's own lattice. The face is an ideal one, in a small cell with no other defect, and energies are electronic unless they say otherwise. The shallow zone is the first 2 to 3 Å under the face, and the deep one the next as many. The values are for one atom going under, while any others stay on the face. Our check against measurements, mostly quoted ones, had only lone atoms in pure metals, with no halogen and only two on a lattice site. It added the interstitials' zero-point energies. For the deepest H's energy against the enthalpy of solution in the bulk, in 14 cases (H), rev-vdW-DF2 was off by a mean 0.11 eV (24% of their mean size), and by 21% in the changes between them, which met our mark. The first figure is 42% in RPBE, 52% in BEEF-vdW and 23% in r²SCAN+rVV10. For the face's state against the deepest, beside the enthalpy of segregation, in 15 cases (C, S, Si and H), rev-vdW-DF2 was off by a mean 0.29 eV (23% of their mean size), and by 56% in the changes between them, which missed our mark. The first figure is 25% in RPBE, 25% in BEEF-vdW and 30% in r²SCAN+rVV10. Those on a lattice site were off by 0.70 eV (50%) and 0.75 eV (79%), against measurements that we had marked beforehand as weak. For the barriers against measured ones, most of which are of diffusion in the bulk and were set beside the inner hop's, in 15 cases (C, H, N and O), rev-vdW-DF2 was off by a mean 0.24 eV (18% of their mean size), and by 34% in the changes between them, which missed our mark. The first figure is 17% in RPBE, 19% in BEEF-vdW and 19% in r²SCAN+rVV10."], "members": [{"member": "1.5 on each nm²", "rev-vdW-DF2": 2.12, "RPBE": 2.4, "BEEF-vdW": 2.37, "r²SCAN+rVV10": 2.15}, {"member": "4.4 on each nm²", "rev-vdW-DF2": 2.39, "RPBE": 2.62, "BEEF-vdW": 2.6, "r²SCAN+rVV10": 2.46}, {"member": "10.2 on each nm²", "note": "The shallow state isn't the lowest that was found. A structure with a further guest on another site lies 0.78 eV lower, in rev-vdW-DF2 on the structures' mesh, and such structures weren't sought for themselves. The top before the shallow state may be too high, as another route couldn't be settled in DFT. Its proposed saddle didn't converge. The top before the shallow state is mainly a motion of other atoms than the one that goes in, so its prefactors are rough. The top before the deep state has a whole plane of the film shifted sideways by 0.4 Å, so its energy may depend on the slab's size.", "rev-vdW-DF2": 2.34, "RPBE": 2.55, "BEEF-vdW": 2.5, "r²SCAN+rVV10": 2.4}], "agreement": {"margin": 0.05, "all methods": {"on_each_member's_sign": {"agree": 3, "disagree": 0}, "on_each_pair's_order": {"agree": 2, "disagree": 0, "too_close_to_tell": 1}}, "RPBE against rev-vdW-DF2": {"on_each_member's_sign": {"agree": 3, "disagree": 0}, "on_each_pair's_order": {"agree": 2, "disagree": 0, "too_close_to_tell": 1}, "mean_difference": 0.24, "mean_absolute_difference_as_percent_of_the_mean_size": 10.5, "mean_absolute_difference_in_changes_between_members_as_percent_of_their_mean_size": 25.9}, "BEEF-vdW against rev-vdW-DF2": {"on_each_member's_sign": {"agree": 3, "disagree": 0}, "on_each_pair's_order": {"agree": 2, "disagree": 0, "too_close_to_tell": 1}, "mean_difference": 0.207, "mean_absolute_difference_as_percent_of_the_mean_size": 9.1, "mean_absolute_difference_in_changes_between_members_as_percent_of_their_mean_size": 33.3}, "r²SCAN+rVV10 against rev-vdW-DF2": {"on_each_member's_sign": {"agree": 3, "disagree": 0}, "on_each_pair's_order": {"agree": 2, "disagree": 0, "too_close_to_tell": 1}, "mean_difference": 0.0533, "mean_absolute_difference_as_percent_of_the_mean_size": 2.3, "mean_absolute_difference_in_changes_between_members_as_percent_of_their_mean_size": 14.8}}}, {"quantity": "the deep state's energy over that on the face, in eV", "methods_and_checks": ["Plane-wave PAW DFT in VASP 6.6.1, with its usual datasets at 450 eV. rev-vdW-DF2 made the structures, from the proposals of the learned potential PET-MAD. RPBE, BEEF-vdW and r²SCAN+rVV10 are single points on those, with all lengths scaled to each one's own lattice. The face is an ideal one, in a small cell with no other defect, and energies are electronic unless they say otherwise. The shallow zone is the first 2 to 3 Å under the face, and the deep one the next as many. The values are for one atom going under, while any others stay on the face. Our check against measurements, mostly quoted ones, had only lone atoms in pure metals, with no halogen and only two on a lattice site. It added the interstitials' zero-point energies. For the deepest H's energy against the enthalpy of solution in the bulk, in 14 cases (H), rev-vdW-DF2 was off by a mean 0.11 eV (24% of their mean size), and by 21% in the changes between them, which met our mark. The first figure is 42% in RPBE, 52% in BEEF-vdW and 23% in r²SCAN+rVV10. For the face's state against the deepest, beside the enthalpy of segregation, in 15 cases (C, S, Si and H), rev-vdW-DF2 was off by a mean 0.29 eV (23% of their mean size), and by 56% in the changes between them, which missed our mark. The first figure is 25% in RPBE, 25% in BEEF-vdW and 30% in r²SCAN+rVV10. Those on a lattice site were off by 0.70 eV (50%) and 0.75 eV (79%), against measurements that we had marked beforehand as weak. For the barriers against measured ones, most of which are of diffusion in the bulk and were set beside the inner hop's, in 15 cases (C, H, N and O), rev-vdW-DF2 was off by a mean 0.24 eV (18% of their mean size), and by 34% in the changes between them, which missed our mark. The first figure is 17% in RPBE, 19% in BEEF-vdW and 19% in r²SCAN+rVV10."], "members": [{"member": "1.5 on each nm²", "rev-vdW-DF2": 2.31, "RPBE": 2.6, "BEEF-vdW": 2.56, "r²SCAN+rVV10": 2.34}, {"member": "4.4 on each nm²", "rev-vdW-DF2": 2.51, "RPBE": 2.78, "BEEF-vdW": 2.76, "r²SCAN+rVV10": 2.63}, {"member": "10.2 on each nm²", "note": "The shallow state isn't the lowest that was found. A structure with a further guest on another site lies 0.78 eV lower, in rev-vdW-DF2 on the structures' mesh, and such structures weren't sought for themselves. The top before the shallow state may be too high, as another route couldn't be settled in DFT. Its proposed saddle didn't converge. The top before the shallow state is mainly a motion of other atoms than the one that goes in, so its prefactors are rough. The top before the deep state has a whole plane of the film shifted sideways by 0.4 Å, so its energy may depend on the slab's size.", "rev-vdW-DF2": 2.52, "RPBE": 2.71, "BEEF-vdW": 2.71, "r²SCAN+rVV10": 2.6}], "agreement": {"margin": 0.05, "all methods": {"on_each_member's_sign": {"agree": 3, "disagree": 0}, "on_each_pair's_order": {"agree": 2, "disagree": 0, "too_close_to_tell": 1}}, "RPBE against rev-vdW-DF2": {"on_each_member's_sign": {"agree": 3, "disagree": 0}, "on_each_pair's_order": {"agree": 2, "disagree": 0, "too_close_to_tell": 1}, "mean_difference": 0.25, "mean_absolute_difference_as_percent_of_the_mean_size": 10.2, "mean_absolute_difference_in_changes_between_members_as_percent_of_their_mean_size": 47.6}, "BEEF-vdW against rev-vdW-DF2": {"on_each_member's_sign": {"agree": 3, "disagree": 0}, "on_each_pair's_order": {"agree": 2, "disagree": 0, "too_close_to_tell": 1}, "mean_difference": 0.23, "mean_absolute_difference_as_percent_of_the_mean_size": 9.4, "mean_absolute_difference_in_changes_between_members_as_percent_of_their_mean_size": 28.6}, "r²SCAN+rVV10 against rev-vdW-DF2": {"on_each_member's_sign": {"agree": 3, "disagree": 0}, "on_each_pair's_order": {"agree": 2, "disagree": 0, "too_close_to_tell": 1}, "mean_difference": 0.0767, "mean_absolute_difference_as_percent_of_the_mean_size": 3.1, "mean_absolute_difference_in_changes_between_members_as_percent_of_their_mean_size": 42.9}}}, {"quantity": "the barrier from the face to the shallow state, in eV", "methods_and_checks": ["Plane-wave PAW DFT in VASP 6.6.1, with its usual datasets at 450 eV. rev-vdW-DF2 made the structures, from the proposals of the learned potential PET-MAD. RPBE, BEEF-vdW and r²SCAN+rVV10 are single points on those, with all lengths scaled to each one's own lattice. The face is an ideal one, in a small cell with no other defect, and energies are electronic unless they say otherwise. The shallow zone is the first 2 to 3 Å under the face, and the deep one the next as many. The values are for one atom going under, while any others stay on the face. Our check against measurements, mostly quoted ones, had only lone atoms in pure metals, with no halogen and only two on a lattice site. It added the interstitials' zero-point energies. For the deepest H's energy against the enthalpy of solution in the bulk, in 14 cases (H), rev-vdW-DF2 was off by a mean 0.11 eV (24% of their mean size), and by 21% in the changes between them, which met our mark. The first figure is 42% in RPBE, 52% in BEEF-vdW and 23% in r²SCAN+rVV10. For the face's state against the deepest, beside the enthalpy of segregation, in 15 cases (C, S, Si and H), rev-vdW-DF2 was off by a mean 0.29 eV (23% of their mean size), and by 56% in the changes between them, which missed our mark. The first figure is 25% in RPBE, 25% in BEEF-vdW and 30% in r²SCAN+rVV10. Those on a lattice site were off by 0.70 eV (50%) and 0.75 eV (79%), against measurements that we had marked beforehand as weak. For the barriers against measured ones, most of which are of diffusion in the bulk and were set beside the inner hop's, in 15 cases (C, H, N and O), rev-vdW-DF2 was off by a mean 0.24 eV (18% of their mean size), and by 34% in the changes between them, which missed our mark. The first figure is 17% in RPBE, 19% in BEEF-vdW and 19% in r²SCAN+rVV10."], "members": [{"member": "1.5 on each nm²", "rev-vdW-DF2": 2.59, "RPBE": 2.8, "BEEF-vdW": 2.81, "r²SCAN+rVV10": 2.72}, {"member": "4.4 on each nm²", "rev-vdW-DF2": 2.47, "RPBE": 2.62, "BEEF-vdW": 2.61, "r²SCAN+rVV10": 2.57}, {"member": "10.2 on each nm²", "note": "The shallow state isn't the lowest that was found. A structure with a further guest on another site lies 0.78 eV lower, in rev-vdW-DF2 on the structures' mesh, and such structures weren't sought for themselves. The top before the shallow state may be too high, as another route couldn't be settled in DFT. Its proposed saddle didn't converge. The top before the shallow state is mainly a motion of other atoms than the one that goes in, so its prefactors are rough. The top before the deep state has a whole plane of the film shifted sideways by 0.4 Å, so its energy may depend on the slab's size.", "rev-vdW-DF2": 2.41, "RPBE": 2.56, "BEEF-vdW": 2.54, "r²SCAN+rVV10": 2.48}], "agreement": {"margin": 0.05, "all methods": {"on_each_member's_sign": {"agree": 3, "disagree": 0}, "on_each_pair's_order": {"agree": 3, "disagree": 0}}, "RPBE against rev-vdW-DF2": {"on_each_member's_sign": {"agree": 3, "disagree": 0}, "on_each_pair's_order": {"agree": 3, "disagree": 0}, "mean_difference": 0.17, "mean_absolute_difference_as_percent_of_the_mean_size": 6.8, "mean_absolute_difference_in_changes_between_members_as_percent_of_their_mean_size": 33.3}, "BEEF-vdW against rev-vdW-DF2": {"on_each_member's_sign": {"agree": 3, "disagree": 0}, "on_each_pair's_order": {"agree": 3, "disagree": 0}, "mean_difference": 0.163, "mean_absolute_difference_as_percent_of_the_mean_size": 6.6, "mean_absolute_difference_in_changes_between_members_as_percent_of_their_mean_size": 50.0}, "r²SCAN+rVV10 against rev-vdW-DF2": {"on_each_member's_sign": {"agree": 3, "disagree": 0}, "on_each_pair's_order": {"agree": 3, "disagree": 0}, "mean_difference": 0.1, "mean_absolute_difference_as_percent_of_the_mean_size": 4.0, "mean_absolute_difference_in_changes_between_members_as_percent_of_their_mean_size": 33.3}}}]}